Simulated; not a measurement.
{"formula": "AgRhSe2", "space_group": "R-3m", "property": "Seebeck coefficient against doping and temperature", "of": {"carriers": "electrons"}, "method": {"name": "Boltzmann equation at a constant relaxation time, on r²SCAN's bands with spin–orbit coupling", "program": "The DFT code and BoltzTraP2 26.3.1", "known_error": "In our tests on 18 doped crystals with gaps under 1 eV in r²SCAN, it missed 76 measured coefficients by 24 μV/K in the median, and nine in ten by under 100."}, "notes": ["BoltzTraP2 interpolated the bands from 274 k-points that symmetry leaves distinct, and misses further points near the edges by about 1 meV.", "The undoped values hang on the gap, and the coefficient above all on the assumption that electrons and holes have the same relaxation time. At 300 K they hold only for a perfect crystal, since a real one's defects can outnumber so few carriers.", "Each mass is that of one parabolic band with as many electrons and the same conductivity or Seebeck coefficient. Those are of the electrons alone, and count the undoped crystal's own among them.", "The values without an axis are for grains of all orientations side by side.", "While one sign of carrier conducts, the coefficient depends on how the relaxation time changes with energy, and not on its length. The second set of values has scattering in proportion to the density of states, which in doped crystals missed measurements by more, nearly always falling short, and sometimes had the wrong sign.", "Doping only moves the Fermi level in the static crystal's bands, which is crude at 10²¹ per cm³. Phonon drag and polarons are left out, and whether the crystal can be so doped or so heated isn't calculated.", "The remaining notes are on the crystal's structure and ground state.", "r²SCAN puts Cu's and Ag's filled d levels too high, so such a compound's gap is typically 0.6 to 1.1 eV too narrow, and can close."], "caution": "Some of these results are doubtful; see the notes after them.", "values": {"net_doping_per_cm3": [1e+18, 1e+19, 1e+20, 1e+21], "seebeck_coefficient_microvolt_per_K": {"300 K": [-470, -278, -111, -31], "600 K": [-301, -320, -184, -63], "900 K": [-231, -242, -224, -95]}, "seebeck_coefficient_with_scattering_by_density_of_states_microvolt_per_K": {"300 K": [-417, -227, -73, -8], "600 K": [-328, -288, -133, -18], "900 K": [-246, -240, -169, -33]}, "seebeck_coefficient_by_axis_microvolt_per_K": {"a": {"300 K": [-471, -278, -111, -31], "600 K": [-323, -327, -185, -64], "900 K": [-238, -248, -225, -96]}, "c": {"300 K": [-468, -278, -111, -31], "600 K": [-266, -309, -184, -62], "900 K": [-220, -233, -222, -93]}}, "conductivity_over_relaxation_time_1e18_per_ohm_m_s": {"300 K": [0.11, 1.1, 10, 79], "600 K": [0.74, 1.3, 9.7, 78], "900 K": [3.4, 3.7, 9.9, 75]}, "conductivity_over_relaxation_time_by_axis_1e18_per_ohm_m_s": {"a": {"300 K": [0.1, 1.0, 9.6, 75], "600 K": [0.67, 1.2, 9.2, 74], "900 K": [3.1, 3.5, 9.3, 71]}, "c": {"300 K": [0.12, 1.2, 11, 88], "600 K": [0.86, 1.5, 11, 86], "900 K": [3.8, 4.2, 11, 82]}}, "undoped_seebeck_coefficient_microvolt_per_K": {"300 K": -491, "600 K": -292, "900 K": -230}, "undoped_seebeck_coefficient_with_scattering_by_density_of_states_microvolt_per_K": {"300 K": -584, "600 K": -331, "900 K": -247}, "undoped_seebeck_coefficient_by_axis_microvolt_per_K": {"a": {"300 K": -565, "600 K": -317, "900 K": -237}, "c": {"300 K": -383, "600 K": -253, "900 K": -218}}, "undoped_conductivity_over_relaxation_time_1e18_per_ohm_m_s": {"300 K": 0.012, "600 K": 0.69, "900 K": 3.3}, "undoped_conductivity_over_relaxation_time_by_axis_1e18_per_ohm_m_s": {"a": {"300 K": 0.011, "600 K": 0.63, "900 K": 3.1}, "c": {"300 K": 0.014, "600 K": 0.81, "900 K": 3.8}}, "undoped_carriers_of_each_sign_per_cm3": {"300 K": 9.6e+16, "600 K": 6e+18, "900 K": 3.1e+19}, "fermi_level_above_the_conduction_band_bottom_eV": {"300 K": [-0.08, -0.01, 0.08, 0.35], "600 K": [-0.11, -0.08, 0.05, 0.34], "900 K": [-0.1, -0.08, 0.01, 0.32]}, "conductivity_mass_in_electron_masses": {"300 K": [0.26, 0.26, 0.28, 0.35], "600 K": [0.28, 0.28, 0.29, 0.36], "900 K": [0.3, 0.3, 0.31, 0.38]}, "seebeck_mass_in_electron_masses": {"300 K": [0.85, 0.85, 0.88, 1.0], "600 K": [0.89, 0.89, 0.91, 1.1], "900 K": [0.94, 0.94, 0.95, 1.1]}, "highest_power_factor_over_relaxation_time_1e10_W_per_m_K2_s": {"300 K": 13, "600 K": 36, "900 K": 68}, "doping_at_that_power_factor_per_cm3": {"300 K": 7e+19, "600 K": 2e+20, "900 K": 1e+21}, "seebeck_coefficient_at_that_power_factor_microvolt_per_K": {"300 K": -129, "600 K": -131, "900 K": -95}, "with_a_coefficient_of_at_least_100_microvolt_per_K": {"highest_power_factor_over_relaxation_time_1e10_W_per_m_K2_s": {"900 K": 68}, "doping_at_that_power_factor_per_cm3": {"900 K": 9e+20}, "seebeck_coefficient_at_that_power_factor_microvolt_per_K": {"900 K": -101}}, "gap_of_these_bands_eV": 0.32}, "structure": {"cell": {"a": 3.705, "c": 22.538}, "sites": [["Ag", "3a", 0, 0, 0], ["Rh", "3b", 0, 0, 0.5], ["Se", "6c", 0, 0, 0.1105]], "relaxed_in": "r²SCAN", "starting_structure": "a calculated one from the Alexandria database"}, "ground_state": {"method": "r²SCAN", "program": "dft", "energy_above_hull_meV_per_atom": 30, "magnetic_order": "none"}, "notes_on_the_results": {"notes": ["The undoped crystal's own electrons and holes change the coefficient by 10 μV/K or more up to 10¹⁹ per cm³ at 600 K and up to 10²⁰ at 900 K, and the second set's often at heavier doping and lower temperature too. Those values hang on the gap, and on giving electrons and holes the same relaxation time. r²SCAN usually makes a gap too narrow. HSE06 gives these bands a gap of 0.70 eV.", "The bands have a gap of 0.32 eV, against a gap of 0.42 eV without spin–orbit coupling.", "Within 0.3 eV of their bottom, the conduction bands have minima at a point near k = (0, 0.31, 0.89) (6 valleys). Here k is in the reciprocal axes of the conventional cell. Valleys with a barrier of under 15 meV between them count as one.", "The highest power factor is sought among the dopings of 10¹⁷ to 10²¹ per cm³ that give the coefficient the carriers' own sign, and leave the Fermi level within 0.5 eV of the gap. At 900 K it is still rising at one of those limits. At 900 K its coefficient is under 100 μV/K in size, so the carriers' own conduction of heat would leave a poor thermoelectric."]}, "run_times": {"this_property": ["r²SCAN+SOC single point with band energies (4 atoms, 256 k-points, bands at 50 k-points): 15 s on 4 vCPUs (Intel Xeon).", "r²SCAN+SOC single point with band energies, 2 runs (4 atoms, 256 k-points): 8 s (bands at 103 k-points) and 12 s (bands at 161 k-points) on 16 vCPUs (Intel Xeon).", "BoltzTraP2, band interpolation and Boltzmann transport (4 atoms, 4 bands, 274 irreducible k-points): 5 s on 4 vCPUs (Intel Xeon).", "BoltzTraP2, band interpolation and search for valleys (4 atoms, 4 bands, 274 irreducible k-points): 4 s on 4 vCPUs (Intel Xeon).", "Together these used 6.9 vCPU-minutes."]}}